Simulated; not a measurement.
{"formula": "Hf2MoCr3", "space_group": "R-3m", "property": "magnetic ground state among collinear orders", "method": {"name": "r²SCAN", "program": "dft", "known_error": "On metals of V to Ni other than oxides and halides in our tests, it told rightly whether a magnet has a net moment or is an antiferromagnet in 82 of 96, made strong magnets' net moments 14% too large on average, and gave moments to 13 of 22 that have no magnetic order. Its competing phases and elements may have used any of our builds. Put on one zero, their energies agreed within 0.13 meV per atom in nine of ten, but about one magnetic run in fifty ended in another state."}, "notes": ["The moments are spins alone, and a site's is that within a sphere whose radius is about 0.4 of its atom's shortest bond.", "The values with spin–orbit coupling rest on a further run, with no atom moved and the spins started along c. All the others leave it out.", "r²SCAN puts the magnetic metals Cr, Fe and Co too low in energy beside many of their compounds, so one that has been made can seem unstable, most of all where that element is among its competing phases.", "Plain r²SCAN's moments in the antiferromagnetic metals that we tested were about right where the measured ones are large, but 1 to 2 μB too high where those are about 2 μB or less. Plain r²SCAN also gives moments, small or large, to many metals that have no magnetic order."], "caution": "Some of these results are doubtful; see the notes after them.", "structure": {"cell": {"a": 5.129, "c": 12.561}, "sites": [["Hf", "6c", 0, 0, 0.3756], ["Mo", "3a", 0, 0, 0], ["Cr", "9d", 0.5, 0, 0.5]], "relaxed_in": "r²SCAN", "starting_structure": "a calculated one from the Alexandria database"}, "values": {"magnetic_order": "antiferromagnetic", "kind_of_order_is_decided_in_this_method": true, "net_moment_μB_per_formula_unit": 0.0, "site_moments_μB": {"Hf": [0.03, -0.03], "Mo": [0.16, -0.16], "Cr": [1.74, -1.74, 1.2, -1.2]}, "with_spin_orbit": {"sizes_of_spin_moments_μB": {"Mo": 0.16, "Cr": {"from": 1.2, "to": 1.75}}}, "without_it_on_the_same_k_points": {"sizes_of_spin_moments_μB": {"Mo": 0.16, "Cr": {"from": 1.21, "to": 1.75}}}, "list_of_orders": [{"order": "spins opposed in all of the Cr–Cr pairs at 2.53 Å, none at 4.39 Å and none at 4.43 Å (1.2 μB on only 2/3 of the Cr)", "energy_meV_per_magnetic_atom": -7.1}, {"order": "spins opposed in 2/3 of the Cr–Cr pairs at 2.53 Å, 2/3 at 4.39 Å and 2/3 at 4.43 Å (0.6 to 1.1 μB on Cr)", "energy_meV_per_magnetic_atom": -6.9}, {"order": "spins opposed in 2/3 of the Cr–Cr pairs at 2.53 Å, 2/3 at 4.39 Å and 1/3 at 4.43 Å (0.5 to 0.9 μB on Cr)", "energy_meV_per_magnetic_atom": -1.0}, {"order": "spins opposed in 2/3 of the Cr–Cr pairs at 2.53 Å, 1/3 at 4.39 Å and 2/3 at 4.43 Å (0.3 to 0.7 μB on Cr)", "energy_meV_per_magnetic_atom": -0.9}, {"order": "no moments", "energy_meV_per_magnetic_atom": 0}]}, "ground_state": {"method": "r²SCAN", "program": "dft", "energy_above_hull_meV_per_atom": 83}, "notes_on_the_results": {"notes": ["By their coarse meshes of k-points, the list's energies can be several meV off.", "Spins are opposed in 2/3 of the Cr–Cr pairs at 2.56 Å. The spins form (110) layers 1.3 Å apart, two up and two down.", "This is the lowest state found from 15 collinear starts. The list's distances and energies, per Cr, are from rougher runs with fewer k-points, on the structure relaxed from parallel spins. The order that ends lowest has 2/3 at 2.53 Å, 1/3 at 4.39 Å and 1/3 at 4.43 Å opposed. With the two compared states relaxed and with the full k-points, this state lies 14.5 meV per Cr below the state without moments. The order that is lowest in the list ends 2.8 meV per Cr above this one.", "In its magnetic order, a distortion strains the crystal by up to 1.8% and shifts atoms by up to 0.01 Å, which is averaged out in the structure that is given."]}}